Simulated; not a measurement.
{"formula": "Ni9InGe2", "space_group": "P4/mmm", "property": "magnetic moments under pressure", "method": {"name": "r²SCAN, from cells of slightly less and more volume with the shape and atoms relaxed, at 0 K", "program": "dft", "known_error": "In our tests of r²SCAN on three strongly magnetic metals, the net moment's fall with pressure was within 12% of the measured one in two of them, but three times too small in YFe₂, and in 29 crystals whose d ln m/d ln V was 1 or more, another meta-GGA found no magnetic order in half, and typically differed by a factor of two in the rest."}, "caution": "The crystal's structure or ground state is in some doubt; see the notes after the results.", "values": {"log_moment_slope_with_log_volume": 1.64, "hydrostatic_bulk_modulus_GPa": 198}, "structure": {"cell": {"a": 3.593, "c": 10.749}, "sites": [["Ni", "1a", 0, 0, 0], ["Ni", "2e", 0, 0.5, 0.5], ["Ni", "2g", 0, 0, 0.3401], ["Ni", "4i", 0, 0.5, 0.1797], ["In", "1c", 0.5, 0.5, 0], ["Ge", "2h", 0.5, 0.5, 0.3365]], "relaxed_in": "r²SCAN", "starting_structure": "a calculated one from the Alexandria database"}, "ground_state": {"method": "r²SCAN", "program": "dft", "energy_above_hull_meV_per_atom": 29, "magnetic_order": "ferromagnetic", "kind_of_order_is_decided_in_this_method": false}, "notes_on_the_results": {"notes": ["With 2% less and more volume (steps of 0.02 in ln V), and the shape and atoms relaxed, in the same magnetic order, the pressure changes by +4.15 and −3.76 GPa, which is a bulk modulus of 198 GPa. Each 1% of volume changes a by 0.33% and c by 0.34%.", "The integral of the spin density's size, which is 0.18 μB per atom, changes by −3.22% when squeezed and by +3.35% when stretched, so d ln m/d ln V is 1.64. The net moment changes by −0.033 and +0.034 μB per formula unit.", "The remaining notes are on the crystal's structure and ground state.", "The magnetic order is undecided, since the lowest states are too close to rank with confidence. DFT often gives a metal weak moments that the real one lacks, so this one's may not be real."]}, "run_times": {"this_property": ["r²SCAN relaxation in a fixed cell, 7 runs (12 atoms, 588 k-points, spin-polarised, 3 steps): 19 to 69 s each on 16 vCPUs, summing to 4.2 min."]}}